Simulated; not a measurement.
{"formula": "Mg3Ag2In", "space_group": "P4/mmm", "property": "orbital make-up of the electronic states", "method": {"name": "r²SCAN, with Löwdin's projections of the states", "program": "our DFT code", "known_error": "In our tests on 61 crystals, our DFT code and VASP agreed within 0.05 eV on a centre and 1 point on a share nine times in ten, but another choice of orbitals often changes a share by 10 to 60% of itself, and typically moves a centre by 0.1 eV, or by 0.3 for an early metal's d and 0.7 for a metal's p."}, "notes": ["Our DFT code projects the states on free atoms' orbitals, made orthogonal by Löwdin's method, and our own script averages over energy, so counts and shares are approximate.", "A shell's centre is the mean energy of the middle 80% of its filled states, over all its element's atoms, and its marks are the means around their 10% and 90% points. Its count includes its share of the bonds, so a formally empty shell has one too.", "Energies are from the Fermi level, and states are counted down to −12 eV, or −17 for In 5s and In 5p. A shell may have gaps between its marks, so its centre is a mean and needn't be a level. Weight in a distant band can pull a mark far out, and the centre too.", "Densities of states are of both spins, and are converged to about 5%, except beside narrow peaks and in dips. Those at the Fermi level are averaged over about 0.1 eV, so beside a steep edge they take in its tail.", "These states are calculated without spin–orbit coupling, which would split In 5p."], "caution": "Some of these results are doubtful; see the notes after them.", "values": {"filled_shells": {"Ag 4d": {"electrons_per_atom": 9.9, "centre_eV": -5.51, "lower_mark_eV": -6.1, "upper_mark_eV": -4.8}, "In 5s": {"electrons_per_atom": 1.5, "centre_eV": -5.45, "lower_mark_eV": -8.5, "upper_mark_eV": -1.5}, "In 5p": {"electrons_per_atom": 2.9, "centre_eV": -2.97, "lower_mark_eV": -6.7, "upper_mark_eV": -0.7}}, "states_at_the_fermi_level_per_eV_per_atom": 0.3, "mean_states_per_eV_per_atom_in_ranges_from_the_fermi_level": {"−1.5 to 0 eV": 0.3, "−0.3 to 0 eV": 0.3, "0 to 0.3 eV": 0.29, "0 to 1.5 eV": 0.31}, "shares_at_the_fermi_level_percent": {"In 5p": 23, "In 5s": 6, "Ag 4d": 3, "the rest": 67}, "states_at_the_fermi_level_per_eV_per_atom_of_its_element": {"Ag 4d": 0.027, "In 5s": 0.12, "In 5p": 0.42}}, "structure": {"cell": {"a": 3.31, "c": 10.693}, "sites": [["Mg", "1a", 0, 0, 0], ["Mg", "2g", 0, 0, 0.3073], ["Ag", "2h", 0.5, 0.5, 0.1529], ["In", "1d", 0.5, 0.5, 0.5]], "relaxed_in": "r²SCAN", "starting_structure": "a calculated one from the Alexandria database"}, "ground_state": {"method": "r²SCAN", "program": "our DFT code", "energy_above_hull_meV_per_atom": 6, "magnetic_order": "none"}, "notes_on_the_results": {"notes": ["Within 1.5 eV of the Fermi level the density of states, per eV and atom and averaged over about 0.1 eV, is highest (0.39) at +1.45 eV. Within 1.5 eV of the Fermi level it is lowest (0.28) at −0.30 eV.", "The rest of the states lies in shells that aren't named, such as most elements' outer s, or in no orbital, as between the atoms. At the Fermi level it is so large that the named shells are a poor description. Most metals' empty p shells aren't projected on, so their neighbours' counts and shares take in part of that weight."]}, "run_times": {"this_property": ["Our DFT code, r²SCAN single point with density of states (6 atoms, 484 k-points, 2,400-point k-mesh for the density of states): 30 s on 4 vCPUs (AMD EPYC)."]}}